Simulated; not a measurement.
{"formula": "Pd2Cu5Si", "space_group": "Pbam", "property": "orbital make-up of the electronic states", "method": {"name": "r²SCAN, with Löwdin's projections of the states", "program": "our DFT code", "known_error": "In our tests on 61 crystals, our DFT code and VASP agreed within 0.05 eV on a centre and 1 point on a share nine times in ten, but another choice of orbitals often changes a share by 10 to 60% of itself, and typically moves a centre by 0.1 eV, or by 0.3 for an early metal's d and 0.7 for a metal's p."}, "notes": ["Our DFT code projects the states on free atoms' orbitals, made orthogonal by Löwdin's method, and our own script averages over energy, so counts and shares are approximate.", "A shell's centre is the mean energy of the middle 80% of its filled states, over all its element's atoms, and its marks are the means around their 10% and 90% points. Its count includes its share of the bonds, so a formally empty shell has one too.", "Energies are from the Fermi level, and states are counted down to −12 eV, or −17 for Si 3p. A shell may have gaps between its marks, so its centre is a mean and needn't be a level. Weight in a distant band can pull a mark far out, and the centre too.", "Densities of states are of both spins, and are converged to about 5%, except beside narrow peaks and in dips. Those at the Fermi level are averaged over about 0.1 eV, so beside a steep edge they take in its tail."], "caution": "Some of these results are doubtful; see the notes after them.", "values": {"filled_shells": {"Pd 4d": {"electrons_per_atom": 9.4, "centre_eV": -4.01, "lower_mark_eV": -6.0, "upper_mark_eV": -1.8}, "Cu 3d": {"electrons_per_atom": 9.8, "centre_eV": -2.95, "lower_mark_eV": -4.6, "upper_mark_eV": -1.8}, "Si 3p": {"electrons_per_atom": 3.0, "centre_eV": -4.84, "lower_mark_eV": -7.3, "upper_mark_eV": -0.8}}, "states_at_the_fermi_level_per_eV_per_atom": 0.3, "mean_states_per_eV_per_atom_in_ranges_from_the_fermi_level": {"−1.5 to 0 eV": 0.38, "−0.3 to 0 eV": 0.3, "0 to 0.3 eV": 0.3, "0 to 1.5 eV": 0.3}, "shares_at_the_fermi_level_percent": {"Cu 3d": 21, "Pd 4d": 20, "Si 3p": 20, "the rest": 40}, "states_at_the_fermi_level_per_eV_per_atom_of_its_element": {"Pd 4d": 0.23, "Cu 3d": 0.098, "Si 3p": 0.46}}, "structure": {"cell": {"a": 5.185, "b": 10.301, "c": 3.732}, "sites": [["Pd", "4g", 0.1982, 0.3899, 0], ["Cu", "2b", 0, 0, 0.5], ["Cu", "4g", 0.1965, 0.1369, 0], ["Cu", "4h", 0.0538, 0.7475, 0.5], ["Si", "2d", 0, 0.5, 0.5]], "relaxed_in": "r²SCAN", "starting_structure": "a calculated one from the Alexandria database"}, "ground_state": {"method": "r²SCAN", "program": "our DFT code", "energy_above_hull_meV_per_atom": 58, "magnetic_order": "none"}, "notes_on_the_results": {"notes": ["Within 1.5 eV of the Fermi level the density of states, per eV and atom and averaged over about 0.1 eV, is highest (0.83) at the lower end of that range. Within 1.5 eV of the Fermi level it is lowest (0.25) at −0.70 eV.", "The rest of the states lies in shells that aren't named, such as most elements' outer s, or in no orbital, as between the atoms. At the Fermi level it is so large that the named shells are a poor description. Most metals' empty p shells aren't projected on, so their neighbours' counts and shares take in part of that weight."]}, "run_times": {"this_property": ["Our DFT code, r²SCAN single point with density of states (16 atoms, 280 k-points, 1,638-point k-mesh for the density of states): 64 s on 16 vCPUs (Intel Xeon)."]}}